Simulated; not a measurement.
{"formula": "Ca2Au", "space_group": "C2/m", "property": "plasma frequency and Fermi velocity", "method": {"name": "r²SCAN", "program": "The DFT code and BoltzTraP2 26.3.1", "known_error": "In our tests on 28 metals, its plasma frequencies missed the measured ones by 13% in the median and were mostly too high, most of all in the magnets Fe and FeSn, at 1.7 and 2.6 times the measured."}, "notes": ["BoltzTraP2 interpolated the bands from 850 irreducible k-points. The sums over the Fermi surface are at 300 K, without spin–orbit coupling. The plasma frequency is Drude's, unscreened. All electrons are taken to have one mean free path λ, which isn't calculated. Correlations that make electrons heavier are left out."], "structure": {"cell": {"a": 13.002, "b": 4.035, "c": 8.694, "beta": 125.58}, "sites": [["Ca", "4i", 0.0818, 0, 0.384], ["Ca", "4i", 0.3272, 0, 0.9197], ["Au", "4i", 0.3769, 0, 0.3128]], "relaxed_in": "r²SCAN", "starting_structure": "a calculated one from the Alexandria database"}, "values": {"plasma_frequency_eV": 3.76, "rms_fermi_velocity_1e5_m_per_s": 4.89, "resistivity_times_mean_free_path_1e-16_ohm_m2": 18.8, "lowest_plasma_frequency_eV": 3.17, "highest_plasma_frequency_eV": 4.49, "resistivity_times_mean_free_path_along_best_axis_1e-16_ohm_m2": 14.1, "resistivity_times_mean_free_path_along_worst_axis_1e-16_ohm_m2": 25.2}, "ground_state": {"method": "r²SCAN", "program": "dft", "energy_above_hull_meV_per_atom": 35, "magnetic_order": "none"}, "notes_on_the_results": {"notes": ["The plasma frequency is 4.49 eV normal to the bc plane, 3.50 along b and 3.17 along c, with a root mean square of 3.76. On their own k-mesh, these sums have 0.70 states per eV and atom at the Fermi level.", "The resistivity times λ is 14.1 × 10⁻¹⁶ Ω m² at 2° from the normal to the bc plane, 20.3 along b and 25.2 at 2° from c, with a harmonic mean of 18.8.", "The remaining notes are on the crystal's structure and ground state.", "Another structure of this formula, one from Alexandria in space group Pnma, lies 30 meV per atom below the crystal."]}, "run_times": {"this_property": ["r²SCAN single point with band energies, 5 runs (6 atoms, 240 k-points): from 9 s (bands at 128 k-points) to 24 s (bands at 320 k-points) on 16 vCPUs (Intel Xeon), summing to 83 s.", "BoltzTraP2, band interpolation and Boltzmann transport, 3 runs (6 atoms, 5 bands): from 7 s (128 irreducible k-points) to 11 s (850 irreducible k-points) on 4 vCPUs (AMD EPYC), summing to 28 s.", "Together these used 24 vCPU-minutes."]}}